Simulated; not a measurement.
{"formula": "YSc2Zn", "space_group": "Immm", "property": "magnetic ground state among collinear orders", "method": {"name": "r²SCAN", "program": "dft", "known_error": "On metals with no moment on V to Ni or in an f shell in our tests, it told rightly whether a magnet has a net moment or is an antiferromagnet in 4 of 7, gave moments to 7 of 18 that have no magnetic order, and made weak magnets' moments several times too large. Its competing phases and elements may have used any of our builds. Put on one zero, their energies agreed within 0.13 meV per atom in nine of ten, but about one magnetic run in fifty ended in another state."}, "values": {"magnetic_order": "none", "kind_of_order_is_decided_in_this_method": true, "net_moment_μB_per_formula_unit": 0.0}, "structure": {"cell": {"a": 3.485, "b": 5.057, "c": 10.795}, "sites": [["Y", "2a", 0, 0, 0], ["Sc", "4j", 0.5, 0, 0.2874], ["Zn", "2c", 0.5, 0.5, 0]], "relaxed_in": "r²SCAN", "starting_structure": "a calculated one from the Alexandria database"}, "ground_state": {"method": "r²SCAN", "program": "dft", "energy_above_hull_meV_per_atom": 48}, "notes_on_the_results": {"notes": ["No lower state came from starting with parallel or opposed spins."]}}